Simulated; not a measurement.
{"material": "amorphous Zr₈₂La₁₈ oxynitride with 42% N", "nominal_atomic_percent": {"La": 6.98, "N": 25.71, "O": 35.51, "Zr": 31.8}, "how_its_cells_were_made": "The learned potential PET-MAD-S 1.6 cooled 6 melts of about 100 atoms (starting temperature 3800 to 4200 K) at 83 to 270 K/ps, with its pressure corrected to DFT's, to 45% of their starting temperature, and then to 300 K in a few ps. VASP, in r²SCAN+rVV10 without spin, then relaxed each glass's atoms and volume at 0 K. Springs kept the hot anions from pairing. So fast a quench leaves more disorder than a real glass has, and the composition may really crystallise or unmix.", "cell": "Number 4 of 6. One cell's values scatter about the glass's.", "atoms_in_the_cell": {"La": 7, "N": 25, "O": 35, "Zr": 31}, "structure": {"method": "A learned potential's quench, last relaxed in r²SCAN+rVV10 by our DFT code.", "cubic_cell_side_angstrom": 11.043, "positions_angstrom": {"La": [[6.51, 8.33, 8.45], [3.3, 3.3, 1.08], [3.24, 4.99, 8.12], [8.05, 0.44, 10.2], [8.59, 7.42, 0.15], [0.62, 2.02, 9.82], [0.51, 10.44, 4.84]], "N": [[9.61, 5.14, 10.67], [4.95, 10.36, 2.87], [7.27, 5.45, 1.51], [5.13, 5.04, 5.08], [10.63, 6.6, 4.77], [7.78, 8.69, 2.35], [4.49, 5.16, 2.13], [9.96, 3.76, 2.82], [9.5, 3.19, 5.92], [3.38, 10.69, 7.14], [0.61, 1.82, 7.15], [9.0, 8.45, 8.69], [9.97, 9.77, 0.47], [9.34, 5.51, 7.43], [7.35, 3.16, 10.35], [5.61, 0.68, 5.17], [3.52, 3.14, 6.22], [4.78, 7.57, 0.73], [7.19, 3.26, 4.74], [6.53, 3.65, 7.57], [2.3, 8.94, 1.63], [0.48, 8.27, 7.35], [2.28, 6.03, 4.0], [1.52, 6.32, 1.42], [3.14, 1.85, 9.06]], "O": [[6.94, 9.26, 10.55], [10.44, 0.88, 3.13], [7.18, 0.14, 1.32], [2.56, 0.09, 3.93], [4.11, 10.2, 0.14], [10.43, 9.2, 3.2], [9.67, 3.01, 8.63], [10.02, 6.79, 2.14], [1.88, 9.7, 9.45], [10.19, 0.22, 8.97], [7.82, 0.48, 3.76], [1.07, 4.33, 8.93], [1.54, 5.07, 6.42], [7.23, 2.81, 2.27], [6.91, 6.65, 6.83], [1.76, 1.22, 1.08], [0.05, 7.61, 10.58], [2.32, 8.87, 5.43], [7.52, 6.06, 4.32], [4.49, 7.96, 3.96], [5.82, 0.79, 9.29], [7.77, 0.23, 7.45], [8.65, 8.72, 5.45], [3.68, 7.07, 6.88], [5.86, 9.13, 6.0], [9.51, 0.43, 5.51], [4.72, 2.86, 3.63], [2.46, 6.64, 9.65], [4.23, 8.83, 8.98], [4.54, 4.33, 10.2], [4.52, 1.47, 1.38], [1.72, 3.51, 3.11], [6.95, 6.24, 9.75], [0.99, 3.73, 0.47], [9.81, 1.97, 0.58]], "Zr": [[9.02, 10.44, 2.18], [0.69, 5.58, 10.59], [8.36, 4.64, 9.16], [0.41, 5.41, 3.02], [4.01, 11.03, 9.31], [10.77, 9.29, 9.33], [5.94, 1.21, 2.94], [7.74, 4.78, 6.09], [10.89, 4.12, 7.12], [9.59, 1.4, 7.26], [3.13, 10.93, 1.89], [3.38, 6.95, 2.47], [6.3, 4.58, 3.21], [5.64, 5.72, 0.33], [1.39, 6.93, 5.58], [7.43, 10.56, 5.63], [2.61, 8.84, 7.59], [4.23, 10.06, 4.83], [3.12, 8.3, 10.73], [8.96, 2.32, 4.16], [8.85, 7.5, 3.72], [0.25, 2.32, 2.01], [3.26, 4.19, 4.46], [9.58, 7.57, 6.98], [5.72, 2.84, 9.28], [5.3, 6.97, 5.56], [6.03, 9.34, 1.35], [8.59, 3.8, 1.06], [0.34, 8.35, 1.5], [5.54, 2.66, 5.8], [2.59, 1.56, 7.07]]}}, "density": {"method": "The volume that VASP's r²SCAN+rVV10 gave after the learned potential's quench.", "known_error": "It was 4% from the measured density (root mean square) in 45 oxide glasses and dense films.", "g_per_cm3": 5.81}, "thermal_conductivity": {"method": "Calculated by the harmonic theory of Allen and Feldman, in r²SCAN+rVV10 without spin, by our plane-wave PAW DFT code. That relaxed the cell's atoms again at its volume, to 0.003 eV/Å, and found its force constants by perturbation theory, at 500 eV and Γ. They were interpolated to 4×4×4 wavevectors, with the long-ranged forces of the Born charges. A mode's diffusivity sums its couplings to the others by the heat flux, and we gave that sum's delta function a Gaussian's standard deviation of 1.1 meV, which is four spacings of the lower half of the modes. The modes have Bose–Einstein statistics, and the structure is frozen at every temperature. Anharmonicity, the long free paths of sound waves, any electrons' heat and a film's interfaces are left out.", "known_error": "It usually reads low, and it failed its check on films. For about 55 bulk oxide glasses at room temperature, it gave a median 0.8 of the measured value, and 0.65 to 1.1 for eight in ten. About a quarter of those were measured as diffusivities, which we multiplied by our own heat capacities. For 19 oxide and nitride films the median was 0.8 too, but that range was 0.5 to 1.6, and it predicted the changes between one laboratory's films no better than assuming none. In–Zn and In–Ga–Zn oxides read 0.45 to 0.75, and no oxide of Hf or Zr could be checked. Other temperatures are nearly unchecked, and the cold values can be much lower still, as Si₃N₄'s was at 100 K.", "at_300_k_w_per_m_k": 0.918, "along_x_y_and_z_at_300_k_w_per_m_k": [0.932, 0.887, 0.936], "by_temperature_w_per_m_k": {"100 K": 0.453, "150 K": 0.637, "200 K": 0.767, "250 K": 0.856, "300 K": 0.918, "400 K": 0.994, "500 K": 1.03, "600 K": 1.06}}, "dielectric_response": {"method": "Perturbation theory in r²SCAN+rVV10 by our DFT code, on a shifted 2×2×2 mesh, with the ions' part from the harmonic modes at Γ. One soft mode can dominate that part in a cell.", "known_error": "These weren't themselves checked against measurements. In 356 oxide cells both constants were a median 2% above those of a method in VASP, whose static constant erred by about 25% against measured oxides. That one was 1.6 to 1.8 times too high for five of nine films with much La or Zr, and only 0.4 to 0.6 of the four highest measured constants, those of Nb₂O₅, SrTa₂O₆, LaLuO₃ and a bismuth borate.", "electronic_dielectric_constant": 6.07, "static_dielectric_constant": 28.6, "mean_born_charges_e": {"La": 4.38, "N": -3.41, "O": -2.83, "Zr": 4.96}}, "notes_on_the_results": {"remarks": ["1 of the 6 melts showed Bragg peaks at first, and ended amorphous only when cooled again, faster."]}, "run_times": ["r²SCAN+rVV10 relaxation, perturbation theory with a field and Allen–Feldman sums in our DFT code (98 atoms): 546 s on 16 vCPUs (AMD EPYC)."]}